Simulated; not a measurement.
{"formula": "Pt12AuSb3", "space_group": "P4/mmm", "property": "optical response and colour of a metal", "method": {"name": "r²SCAN", "program": "dft", "known_error": "In our tests on 21 metals, its reflectance near 633 nm missed the measured one by 4 percentage points in the median, but by 19 to 28 in copper, TiN and AuAl₂, and in an earlier test by 38 in VN."}, "notes": ["The spectrum is that of independent particles, without local fields or spin–orbit coupling. The free electrons' damping isn't calculated, but taken as 0.1 eV. The transitions between bands are smeared by 0.1 eV, and their lifetimes, which would smooth peaks and dips, are left out.", "A reflectance is a flat surface's at normal incidence, and the colour is that of its mirror reflection in daylight. They and ε are means over polarisations. The film is free-standing and has that mean ε, and the sunlight is AM1.5G. The sphere is far smaller than the wavelength, and a value for a range is a mean over photon energy.", "The lowest plasmon is taken as the first energy at which ε₁ rises through zero with an ε₂ under 2, or under 5 if that zero is sharp. The strongest peak of energy loss can lie far higher. Over 8 eV ε₁ often grazes zero, so the plasmon can be many eV wide, and another zero could have counted. Its energy hasn't been tested against measurement."], "values": {"unscreened_plasma_energy_of_free_electrons_eV": 2.22, "least_unscreened_plasma_energy_over_polarisations_eV": 2.0, "polarisation_of_plasmon_and_onset": "across c", "lowest_plasmon_eV": 22.89, "interband_onset_eV": null, "reflectance_percent": {"450 nm": 61, "550 nm": 60, "633 nm": 59, "650 nm": 59}, "permittivity_at_633_nm": {"ε1": 6.3, "ε2": 32}, "interband_ε2": {"0.5 eV": 34, "0.75 eV": 40, "1 eV": 42, "1.25 eV": 32, "1.5 eV": 36, "2 eV": 31, "3 eV": 19, "5 eV": 7.9}, "colour_CIELAB": {"L*": 82, "a*": -1, "b*": -1, "C*": 2}, "sunlight_absorbed_by_an_opaque_piece_percent": 40, "daylight_through_a_10_nm_film_percent": 13, "width_of_hyperbolic_range_eV": 0.0, "absorption_of_a_small_sphere_in_water_um2_per_um3": {"400 to 700 nm": 9.6, "700 to 1350 nm": 2.9}, "mean_interband_ε2_from_800_to_2500_nm": 37}, "structure": {"cell": {"a": 4.028, "c": 16.252}, "sites": [["Pt", "1a", 0, 0, 0], ["Pt", "1b", 0, 0, 0.5], ["Pt", "2g", 0, 0, 0.2574], ["Pt", "4i", 0, 0.5, 0.1237], ["Pt", "4i", 0, 0.5, 0.3776], ["Au", "1c", 0.5, 0.5, 0], ["Sb", "1d", 0.5, 0.5, 0.5], ["Sb", "2h", 0.5, 0.5, 0.235]], "relaxed_in": "r²SCAN", "starting_structure": "a calculated one from the Alexandria database"}, "ground_state": {"method": "r²SCAN", "program": "dft", "energy_above_hull_meV_per_atom": 70, "magnetic_order": "none"}, "notes_on_the_results": {"notes": ["The free electrons' plasma energy is 2.22 eV (2.3 across c and 2.0 along c). The plasmon is given for light polarised across c, where the crystal conducts best. That polarisation's ε₁ first rises through zero at 0.34 eV, but with an ε₂ of 57 that is too damped to count as a plasmon. The lowest zero that is sharp, or has little loss, is the plasmon at 22.89 eV.", "Up to 8 eV, the mean ε₂ of the transitions between bands has local peaks of 44 at 0.9 eV and 39 at 1.6 eV. For light polarised across c, the ε₂ of the transitions between bands is already over 1 at 0.3 eV, the lowest energy that is looked at, so no onset is given. A clear window, in which it stays under 1 just above the plasmon, is looked for only where the plasmon lies under 5 eV.", "At 633 nm, depending on the polarisation, it reflects 57% across c and 61% along c, a contrast of 4 points.", "The absorption of a small sphere of it in water has no strong, clear peak between 0.5 and 5 eV, but rises to 55 μm² per μm³ by 5 eV. The sphere's plasmon needs ε₁ near −3.5 and a small ε₂.", "From 4.89 eV to 5.14 eV, ε₁ is negative for one polarisation and positive for another, and that is the widest of several such stretches. But to count as hyperbolic it has to be larger in size than ε₂ in both, and no such range is 0.05 eV wide. Within that stretch it comes nearest at 4.96 eV, where ε is 0.29 + 7.6i across c and −0.29 + 8.2i along c."]}, "run_times": {"this_property": ["r²SCAN single point with independent-particle optics (16 atoms, 256 k-points, 128-point k-mesh for the optics, 283 bands, k·p interpolation between the k-points): 5.9 min on 4 vCPUs (Intel Xeon)."]}}